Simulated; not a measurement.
{"formula": "TbN", "space_group": "Fm-3m", "property": "the elastic constants, and the bulk, shear and Young's moduli", "method": {"name": "small strains, starting from the crystal as relaxed in BEEF-vdW", "program": "VASP 6.6.1", "run_in": "BEEF-vdW", "as_run": ["VASP strained the relaxed crystal, in BEEF-vdW."], "in_general": "The cell is strained slightly along each independent direction, its atoms are relaxed, and the elastic constants are read from the stresses, in the ground state's own method and magnetic order. The moduli are Hill's means for a dense polycrystal at 0 K. They say how a perfect crystal gives at first, and nothing of when it yields or breaks. Our DFT code, VASP or ABINIT gives the forces and stresses, and our own scripts fit the constants to them. Outside our DFT code they also relax the atoms, and they correct VASP's stress for its cutoff.", "caveats": ["Our PAW files hold the 4f electrons of Tb in the core, as those of a trivalent ion, so its 4f moments and levels are left out unless a method treats that shell by name."]}, "notes": ["VASP strained the relaxed crystal, in BEEF-vdW."], "structure": {"cell": {"a": 4.956}, "sites": [["Tb", "4a", 0, 0, 0], ["N", "4b", 0.5, 0.5, 0.5]], "relaxed_in": "BEEF-vdW", "starting_structure": "a measured one from the Crystallography Open Database"}, "values": {"bulk_modulus_in_GPa": 156, "shear_modulus_in_GPa": 119, "Young's_modulus_in_GPa": 284}, "notes_on_the_results": {"notes": ["Elastic constants in GPa (atoms relaxed under strains of about 1%): C₁₁ = 318, C₁₂ = 74.5, C₄₄ = 117.", "A polycrystal, by Hill's mean: bulk modulus 156 GPa, shear modulus 119 GPa, Young's modulus 284 GPa, Poisson's ratio 0.20."]}, "run_times": {"this_calculation": ["The learned potential PET-OMat, finite-difference Hessian to precondition DFT's relaxation, 2 runs (2 atoms): 1 s each on 4 vCPUs (Intel Xeon).", "VASP, BEEF-vdW relaxation in a fixed cell for the elastic constants, 2 runs (2 atoms, 23×23×23 k-mesh, 1 step): 79 s to 2.0 min each on 16 vCPUs.", "Together these used 54 vCPU-minutes."]}}